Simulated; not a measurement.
{"formula": "HgGa4As4Se", "space_group": "R3m", "property": "infrared spectrum", "method": {"name": "r²SCAN+rVV10, from the harmonic vibrations at Γ and the Born charges, with the response to a field in r²SCAN", "program": "dft", "known_error": "In our tests of r²SCAN on 200 measured infrared and Raman lines of 41 crystals, half of the frequencies were within 1.6% and nine in ten within 7%, soft ones worst, but no intensity was compared with a measurement."}, "notes": ["By symmetry, the optical modes are 9A1 + 9E, seen in both Raman and infrared spectra.", "Only a few kinds of bond are examined in naming a mode's motion, so it may also stretch others.", "The lines are at their harmonic, transverse frequencies. Stability away from Γ wasn't calculated. Intensities are areas, averaged over directions and for a mole of the formula as it's written. A relative one has the largest as 100. Brackets give the direction of the field that is absorbed. Only the main shares of the kinetic energy are given.", "The values leave out spin–orbit coupling.", "The remaining notes are on the crystal's structure and ground state.", "Without spin–orbit coupling, a narrow gap in r²SCAN+rVV10 of a compound of Sb, Te, Hg or Tl can be too wide as well as too narrow.", "With spin–orbit coupling a gap in r²SCAN+rVV10 is usually too narrow, so it needn't be nearer the real one than the gap without."], "values": {"infrared_active_lines": 18, "strongest_line_cm-1": 263, "its_intensity_km_per_mol": 1033, "total_intensity_km_per_mol": 1959, "highest_polar_longitudinal_frequency_cm-1": 283, "lines": [{"frequency_cm-1": 22, "symmetry": "E (⊥ c)", "relative_intensity": 0, "raman_active": true, "kinetic_energy": "Hg 59%, As 16%, Ga 16%"}, {"frequency_cm-1": 40, "symmetry": "E (⊥ c)", "relative_intensity": 0, "raman_active": true, "kinetic_energy": "As 50%, Ga 50%"}, {"frequency_cm-1": 51, "symmetry": "E (⊥ c)", "relative_intensity": 0, "raman_active": true, "kinetic_energy": "Ga 50%, As 49%"}, {"frequency_cm-1": 60, "symmetry": "E (⊥ c)", "relative_intensity": 0, "raman_active": true, "kinetic_energy": "Ga 51%, As 49%"}, {"frequency_cm-1": 87, "symmetry": "A1 (∥ c)", "relative_intensity": 0, "raman_active": true, "kinetic_energy": "Hg 45%, As 32%, Ga 22%"}, {"frequency_cm-1": 102, "symmetry": "A1 (∥ c)", "relative_intensity": 0, "raman_active": true, "kinetic_energy": "Ga 46%, As 37%, Se 16%"}, {"frequency_cm-1": 132, "symmetry": "E (⊥ c)", "relative_intensity": 18, "raman_active": true, "kinetic_energy": "Se 81%, Hg 17%"}, {"frequency_cm-1": 156, "symmetry": "A1 (∥ c)", "relative_intensity": 3, "raman_active": true, "kinetic_energy": "Ga 39%, As 24%, Hg 21%"}, {"frequency_cm-1": 185, "symmetry": "A1 (∥ c)", "relative_intensity": 1, "raman_active": true, "kinetic_energy": "Ga 48%, As 36%, Se 15%"}, {"frequency_cm-1": 224, "symmetry": "A1 (∥ c)", "relative_intensity": 4, "raman_active": true, "kinetic_energy": "As 88%"}, {"frequency_cm-1": 249, "symmetry": "A1 (∥ c)", "relative_intensity": 2, "raman_active": true, "kinetic_energy": "Ga 52%, As 34%", "motion": "stretches Ga–As"}, {"frequency_cm-1": 256, "symmetry": "E (⊥ c)", "relative_intensity": 0, "raman_active": true, "kinetic_energy": "As 51%, Ga 49%", "motion": "stretches Ga–As"}, {"frequency_cm-1": 256, "symmetry": "A1 (∥ c)", "relative_intensity": 46, "raman_active": true, "kinetic_energy": "Ga 55%, As 32%", "motion": "stretches Ga–As"}, {"frequency_cm-1": 258, "symmetry": "E (⊥ c)", "relative_intensity": 2, "raman_active": true, "kinetic_energy": "As 50%, Ga 50%", "motion": "stretches Ga–As"}, {"frequency_cm-1": 260, "symmetry": "E (⊥ c)", "relative_intensity": 0, "raman_active": true, "kinetic_energy": "Ga 50%, As 49%", "motion": "stretches Ga–As"}, {"frequency_cm-1": 263, "symmetry": "E (⊥ c)", "relative_intensity": 100, "raman_active": true, "kinetic_energy": "Ga 51%, As 49%", "motion": "stretches Ga–As"}, {"frequency_cm-1": 271, "symmetry": "A1 (∥ c)", "relative_intensity": 13, "raman_active": true, "kinetic_energy": "Ga 51%, As 49%", "motion": "stretches Ga–As"}, {"frequency_cm-1": 277, "symmetry": "A1 (∥ c)", "relative_intensity": 0, "raman_active": true, "kinetic_energy": "Ga 53%, As 34%", "motion": "stretches Ga–As"}]}, "structure": {"cell": {"a": 4.026, "c": 50.365}, "sites": [["Hg", "3a", 0, 0, 0], ["Ga", "3a", 0, 0, 0.1949], ["Ga", "3a", 0, 0, 0.3992], ["Ga", "3a", 0, 0, 0.5925], ["Ga", "3a", 0, 0, 0.7971], ["As", "3a", 0, 0, 0.0503], ["As", "3a", 0, 0, 0.2436], ["As", "3a", 0, 0, 0.4479], ["As", "3a", 0, 0, 0.8457], ["Se", "3a", 0, 0, 0.6402]], "relaxed_in": "r²SCAN+rVV10", "starting_structure": "a calculated one, made by putting other elements into a structure from the Materials Project or the Crystallography Open Database and relaxing it with the learned potential PET-OMat"}, "ground_state": {"method": "r²SCAN+rVV10", "program": "dft", "energy_above_hull_meV_per_atom": 17, "magnetic_order": "none"}, "notes_on_the_results": {"notes": ["The Born charges, as means over directions and each element's atoms, are 2.47 for Hg, 2.22 for Ga, −2.12 for As and −2.86 for Se. A line's dipole needn't follow from the mean Born charges, since their principal values run from 1.91 to 2.92 for Ga, from −2.29 to −1.30 for As and from −3.95 to −2.31 for Se."]}, "run_times": {"this_property": ["r²SCAN+rVV10 finite-difference Γ-point phonons with their ground state (10 atoms, 196 k-points): 2.0 min on 16 vCPUs (AMD EPYC).", "r²SCAN DFPT permittivity and Born charges with their ground state (10 atoms, 196 k-points, further k-points of its own for the field's response): 2.5 min on 16 vCPUs (AMD EPYC).", "Together these used 72 vCPU-minutes."]}}